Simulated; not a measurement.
{"series": "Binding of NO₃⁻, to give Mn(II) with n × nitrate, at a net charge of +2 − n", "what_changes": "the number of ligands, n", "about": "These values are gathered from the members' own records, and the series may have further members that aren't given here. A pair of members is compared in the methods that have both. The methods disagree on it if two put it in opposite orders, each by more than any stated margin, and it's otherwise too close to tell if one is within that margin. Signs are counted likewise. A percentage is null where the mean size is within the margin. Agreement between methods doesn't show that they're right.", "quantities": [{"quantity": "log₁₀ K of binding, with 12 outer waters", "methods_and_checks": ["Single points in def2-TZVPD and SMD water, with any CCSD(T) in a local approximation (DLPNO) and near its basis limit, on B3LYP-D4's structures and vibrations of the lowest forms that a learned potential proposed, at 25 °C. Any CCSD(T) has ωB97M-V's outer waters. All methods share their arrangements, which scatter by about 6 kJ/mol a solute, so small differences between members may be chance. Against 553 binding constants that were measured, or follow from measured constants, ωB97M-V's values with 12 outer waters were 2.5 powers of ten off on average (50% of their mean size), with a mean error of +1.8. The other methods' average misses were: PBE0-D3(BJ) 3.3, r²SCAN-D4 2.9, CCSD(T) 2.5 (on 131). Between like-charged cases that differ only in the ion or the ligand, the 2741 changes were off by 67% of their measured mean size, and 92% of the 1754 of a power of ten or more had the right sign. Within one oxidation state, the 2708 changes were off by 67% of their measured mean size, and 92% of the 1736 of a power of ten or more had the right sign. The check of ωB97M-V, whose marks were 2 powers of ten, 50% and 85%, was missed."], "members": [{"member": "n = 1", "note": "[Mn(H₂O)₆]²⁺ + NO₃⁻ ⇌ [Mn(NO₃)(H₂O)₅]⁺ + H₂O.", "ωB97M-V": -0.1, "PBE0-D3(BJ)": 0.4, "r²SCAN-D4": 0.3}, {"member": "n = 2", "note": "[Mn(NO₃)(H₂O)₅]⁺ + NO₃⁻ ⇌ [Mn(NO₃)₂(H₂O)₄] + H₂O.", "ωB97M-V": 2.1, "PBE0-D3(BJ)": 2.7, "r²SCAN-D4": 3.2}], "agreement": {"margin": 0.5, "all methods": {"on_each_member's_sign": {"agree": 1, "disagree": 0, "too_close_to_tell": 1}, "on_each_pair's_order": {"agree": 1, "disagree": 0}}, "PBE0-D3(BJ) against ωB97M-V": {"on_each_member's_sign": {"agree": 1, "disagree": 0, "too_close_to_tell": 1}, "on_each_pair's_order": {"agree": 1, "disagree": 0}, "mean_difference": 0.55, "mean_absolute_difference_as_percent_of_the_mean_size": 50.0, "mean_absolute_difference_in_changes_between_members_as_percent_of_their_mean_size": 4.5}, "r²SCAN-D4 against ωB97M-V": {"on_each_member's_sign": {"agree": 1, "disagree": 0, "too_close_to_tell": 1}, "on_each_pair's_order": {"agree": 1, "disagree": 0}, "mean_difference": 0.75, "mean_absolute_difference_as_percent_of_the_mean_size": 68.2, "mean_absolute_difference_in_changes_between_members_as_percent_of_their_mean_size": 31.8}}}, {"quantity": "log₁₀ K of binding, with no outer waters", "methods_and_checks": ["Single points in def2-TZVPD and SMD water, with any CCSD(T) in a local approximation (DLPNO) and near its basis limit, on B3LYP-D4's structures and vibrations of the lowest forms that a learned potential proposed, at 25 °C. Each species' form was chosen by ωB97M-V, allowing for outer waters, and so needn't be its lowest without them, or in another method. Against 553 binding constants that were measured, or follow from measured constants, ωB97M-V's values with no outer waters were 9.3 powers of ten off on average (185% of their mean size), with a mean error of +9.3. The other methods' average misses were: PBE0-D3(BJ) 10.0, r²SCAN-D4 10.1, LC-ωPBE-D3(BJ) 10.4, CCSD(T) 9.1 (on 188). Between like-charged cases that differ only in the ion or the ligand, the 2741 changes were off by 121% of their measured mean size, and 93% of the 1754 of a power of ten or more had the right sign. Within one oxidation state, the 2708 changes were off by 120% of their measured mean size, and 93% of the 1736 of a power of ten or more had the right sign. The check of ωB97M-V, whose marks were 2 powers of ten, 50% and 85%, was missed."], "members": [{"member": "n = 1", "note": "[Mn(H₂O)₆]²⁺ + NO₃⁻ ⇌ [Mn(NO₃)(H₂O)₅]⁺ + H₂O.", "ωB97M-V": 1.5, "PBE0-D3(BJ)": 1.5, "r²SCAN-D4": 2.1, "LC-ωPBE-D3(BJ)": 1.1}, {"member": "n = 2", "note": "[Mn(NO₃)(H₂O)₅]⁺ + NO₃⁻ ⇌ [Mn(NO₃)₂(H₂O)₄] + H₂O.", "ωB97M-V": 1.4, "PBE0-D3(BJ)": 0.2, "r²SCAN-D4": 1.7, "LC-ωPBE-D3(BJ)": 0.3}], "agreement": {"margin": 0.5, "all methods": {"on_each_member's_sign": {"agree": 1, "disagree": 0, "too_close_to_tell": 1}, "on_each_pair's_order": {"agree": 0, "disagree": 0, "too_close_to_tell": 1}}, "PBE0-D3(BJ) against ωB97M-V": {"on_each_member's_sign": {"agree": 1, "disagree": 0, "too_close_to_tell": 1}, "on_each_pair's_order": {"agree": 0, "disagree": 0, "too_close_to_tell": 1}, "mean_difference": -0.6, "mean_absolute_difference_as_percent_of_the_mean_size": 41.4, "mean_absolute_difference_in_changes_between_members_as_percent_of_their_mean_size": null}, "r²SCAN-D4 against ωB97M-V": {"on_each_member's_sign": {"agree": 2, "disagree": 0}, "on_each_pair's_order": {"agree": 0, "disagree": 0, "too_close_to_tell": 1}, "mean_difference": 0.45, "mean_absolute_difference_as_percent_of_the_mean_size": 31.0, "mean_absolute_difference_in_changes_between_members_as_percent_of_their_mean_size": null}, "LC-ωPBE-D3(BJ) against ωB97M-V": {"on_each_member's_sign": {"agree": 1, "disagree": 0, "too_close_to_tell": 1}, "on_each_pair's_order": {"agree": 0, "disagree": 0, "too_close_to_tell": 1}, "mean_difference": -0.75, "mean_absolute_difference_as_percent_of_the_mean_size": 51.7, "mean_absolute_difference_in_changes_between_members_as_percent_of_their_mean_size": null}}}, {"quantity": "the product's shortest bond from the centre to that ligand, in Å", "methods_and_checks": ["B3LYP-D4 in C-PCM water, with no outer waters. Each species' form was chosen by ωB97M-V, allowing for outer waters, and so needn't be its lowest without them, or in another method."], "members": [{"member": "n = 1", "note": "In [Mn(NO₃)(H₂O)₅]⁺.", "B3LYP-D4": 2.218}, {"member": "n = 2", "note": "In [Mn(NO₃)₂(H₂O)₄].", "B3LYP-D4": 2.319}]}]}